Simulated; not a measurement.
{"formula": "Mn2CoSi", "space_group": "Pmmm", "property": "plasma frequency and Fermi velocity", "method": {"name": "r²SCAN", "program": "The DFT code and BoltzTraP2 26.3.1", "known_error": "In our tests on 28 metals, its plasma frequencies missed the measured ones by 13% in the median and were mostly too high, most of all in the magnets Fe and FeSn, at 1.7 and 2.6 times the measured."}, "notes": ["BoltzTraP2 interpolated the bands from 672 irreducible k-points. The sums over the Fermi surface are at 300 K, without spin–orbit coupling. The plasma frequency is Drude's, unscreened. All electrons are taken to have one mean free path λ, which isn't calculated. Correlations that make electrons heavier are left out.", "These are the figures of the magnetic order that is given, and can change much with that order.", "The remaining notes are on the crystal's structure and ground state.", "r²SCAN puts the magnetic metals Cr, Fe and Co too low in energy beside many of their compounds, so one that has been made can seem unstable, most of all where that element is among its competing phases.", "r²SCAN can give a metal moments that are too large, or that the real one lacks, and can choose the wrong order.", "r²SCAN's large moments on Mn made several metals' volumes over 5% too large in our tests."], "caution": "The crystal's structure or ground state is in some doubt; see the notes after the results.", "structure": {"cell": {"a": 3.208, "b": 3.789, "c": 3.892}, "sites": [["Mn", "1a", 0, 0, 0], ["Mn", "1d", 0.5, 0, 0.5], ["Co", "1f", 0.5, 0.5, 0], ["Si", "1g", 0, 0.5, 0.5]], "relaxed_in": "r²SCAN", "starting_structure": "a calculated one from the Alexandria database"}, "values": {"plasma_frequency_eV": 3.6, "rms_fermi_velocity_1e5_m_per_s": 3.84, "resistivity_times_mean_free_path_1e-16_ohm_m2": 15.4, "lowest_plasma_frequency_eV": 2.81, "highest_plasma_frequency_eV": 4.51, "resistivity_times_mean_free_path_along_best_axis_1e-16_ohm_m2": 9.89, "resistivity_times_mean_free_path_along_worst_axis_1e-16_ohm_m2": 23.6, "spin_polarisation_of_current_percent": 29}, "ground_state": {"method": "r²SCAN", "program": "dft", "energy_above_hull_meV_per_atom": 114, "magnetic_order": "ferrimagnetic"}, "notes_on_the_results": {"notes": ["The plasma frequency is 4.51 eV along a, 3.27 along c and 2.81 along b, with a root mean square of 3.60.", "The resistivity times λ is 9.89 × 10⁻¹⁶ Ω m² along a, 19.2 along c and 23.6 along b, with a harmonic mean of 15.4.", "The mean plasma frequency is 2.89 eV for the majority spin and 2.15 eV for the minority spin, which add in squares. In these sums the two spins have 0.30 and 0.10 states per eV and atom, with root-mean-square velocities of 3.58 and 4.51 × 10⁵ m/s. With one relaxation time, the current's spin polarisation is 29%, in favour of the majority spin.", "The remaining notes are on the crystal's structure and ground state.", "Another structure of this formula, one from the Materials Project in space group F-43m, lies 43 meV per atom below the crystal."]}, "run_times": {"this_property": ["r²SCAN single point with band energies, 3 runs (4 atoms, 4,320 k-points, spin-polarised): from 15 s (bands at 270 k-points) to 17 s (bands at 672 k-points) on 16 vCPUs (AMD EPYC), summing to 48 s.", "BoltzTraP2, band interpolation and Boltzmann transport, 2 runs (4 atoms, 7 bands): 6 s (270 irreducible k-points) and 7 s (672 irreducible k-points) on 4 vCPUs (Intel Xeon).", "Together these used 14 vCPU-minutes."]}}